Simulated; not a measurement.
{"formula": "MgTiO3", "space_group": "R-3", "property": "how the gap and the moments change with volume and pressure", "method": {"name": "a calculation under pressure, starting from the crystal as relaxed in r²SCAN+D4", "program": "our DFT code", "run_in": "r²SCAN+D4", "as_run": ["Our DFT code calculated the response to pressure, in r²SCAN+D4."], "in_general": "The crystal is held at 2% less and more volume, or 1% if its gap is narrow, with its shape and atoms relaxed, in the ground state's own method and magnetic order. The gap is that method's own, and not a hybrid's. No slope counts where the two sides differ widely, as when another band edge or spin state takes over. Our DFT code or VASP gives each cell's forces, stress, moments and levels. Our DFT code relaxes the atoms, and our own scripts do so for VASP, whose stress they correct for its cutoff. They also choose the cells and take differences."}, "notes": ["Our DFT code calculated the response to pressure, in r²SCAN+D4."], "values": {"gap's_slope_with_the_logarithm_of_the_volume_in_eV": -1.84, "gap's_slope_with_pressure_in_meV_per_GPa": 10.2, "least_direct_gap's_slope_with_the_logarithm_of_the_volume_in_eV": -1.95, "growth_of_the_moments_for_1%_more_volume_in_%": null, "bulk_modulus_under_hydrostatic_pressure_in_GPa": 179}, "structure": {"cell": {"a": 5.043, "c": 13.835}, "sites": [["Mg", "6c", 0, 0, 0.1453], ["Ti", "6c", 0, 0, 0.3561], ["O", "18f", 0.0179, 0.3715, 0.9199]], "relaxed_in": "r²SCAN+D4", "starting_structure": "a measured one from the Crystallography Open Database"}, "notes_on_the_results": {"notes": ["Under pressure: with 2% less and more volume (steps of 0.02 in ln V), and the shape and atoms relaxed, the pressure changes by +3.75 and −3.43 GPa, which is a bulk modulus of 179 GPa. Each 1% of volume changes a by 0.28% and c by 0.44%.", "The r²SCAN+D4 gap changes by +37 meV when squeezed and by −36 meV when stretched, so dE/d ln V is −1.84 eV and dE/dP is 10.2 meV per GPa.", "The least direct gap changes by +40 meV when squeezed and by −38 meV when stretched, so its dE/d ln V is −1.95 eV and its dE/dP is 10.9 meV per GPa."]}, "run_times": {"this_calculation": ["Our DFT code, r²SCAN+D4 relaxation in a fixed cell, 5 runs (10 atoms, 432 k-points): from 5 s (1 step) to 87 s (6 steps) on 16 vCPUs (Intel Xeon), summing to 3.3 min.", "Our DFT code, r²SCAN+D4 single point with band energies, 3 runs (10 atoms, 98 k-points, bands at 45 k-points): 5 to 6 s each on 4 vCPUs (Intel Xeon), summing to 16 s.", "Together these used 54 vCPU-minutes."]}}